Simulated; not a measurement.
{"reaction": "Si(OMe)3(OSiMe3) → Si(OMe)3 + OSiMe3", "what": "Loss of OSiMe3 from trimethoxy(trimethylsiloxy)silane as a radical, in the gas", "ligands": {"OMe": "methoxo", "OSiMe3": "trimethylsiloxo"}, "about": "Each species is calculated as one uncharged molecule in vacuum, in its lowest form found, whatever its form in a real solid, liquid or vapour. Molecules are chosen to fill series, and some have never been made.", "series": ["Loss of OSiMe3 from M(OMe)3(OSiMe3) as a radical, in the gas", "Loss of X from Si(OMe)3X as a radical, in the gas", "Loss of OSiMe3 from Si(OSiMe3)Z3 as a radical, in the gas"], "method": {"program": "The DFT code, in Gaussian basis sets, with all electrons and scalar relativity (X2C).", "structures": "Shapes, conformers and spins were searched with the learned potential OrbMol-v2. The lowest few of each spin were then relaxed in PBE0-D3(BJ), which also gave the harmonic vibrations. That used x2c-TZVPPall on C and H, and the energies' basis on other atoms.", "energies": "Single points on those structures, each with a search for lower electronic states, in x2c-TZVPPall (quadruple zeta from K on) with added diffuse functions, and with no counterpoise correction. Open shells are unrestricted, and so is a singlet where that lowers it. Each species has the spin that is lowest in ωB97M-V, which is the main method. ωB97M(2) is a double hybrid.", "CCSD(T)": "On restricted Hartree–Fock orbitals, in x2c-TZVPPall, plus MP2's change on going to x2c-QZVPPall with added diffuse functions. Hf to Hg instead have cc-pwCVTZ-PP and cc-pwCVQZ-PP, with core potentials. The valence is correlated, with any shells just under it, and the rest is frozen. It isn't extrapolated to a complete basis.", "thermal_terms": "An ideal gas at 1 bar, of rigid rotors with PBE0-D3(BJ)'s unscaled harmonic vibrations. The entropy of modes under about 100 cm⁻¹ is damped by Grimme's formula. Only one conformer counts, so entropies and free energies of floppy molecules are rough. All the methods share these terms, and the spin–orbit shift.", "charges_and_bond_orders": "Intrinsic charges and spin populations come from the DFT code's own form of intrinsic atomic orbitals, and bond orders are Wiberg–Mayer indices in similar orbitals.", "spin_orbit_coupling": "Only degenerate radicals' first-order lowering is counted, from their PBE0 orbitals, or for a free atom from the DFT code's built-in PBE atom."}, "check_against_measurements": "This reaction counts as unchecked, as the check had too few cases like it. On 36 measured main-group bond enthalpies (nearly all to H, halogens or alkyls, and none of them to Ga or In), ωB97M-V is off by a mean of 10 kJ/mol (3.1%), and passes the marks that were set beforehand.", "check_of_the_search": "Of 139 random reactions that were searched again, with 2.5 times the effort and other random starts, 0 of 263 species and 2 of 32 saddles came out over 4 kJ/mol lower. The largest fall in a barrier was 41 kJ/mol (13%). The reaction enthalpies moved by a mean of 0.1 kJ/mol (0.04%). That leaves out 1 whose repeat hadn't ended.", "products_less_reactants": {"enthalpy_at_298_K_kJ_per_mol": {"ωB97M-V": 605.3, "PBE0-D3(BJ)": 573.3, "r²SCAN-D4": 565.2, "ωB97M(2)": 602.8, "CCSD(T)": 609.1}, "agreement": "The 5 values agree on its sign. They span 44 kJ/mol, or 7% of ωB97M-V's.", "its_parts_kJ_per_mol": {"ωB97M-V electronic energy": 616.8, "spin–orbit shift": -0.7, "PBE0-D3(BJ) zero-point energy": -13.0, "heating to 298 K": 2.2}, "PBE0-D3(BJ)_entropy_at_298_K_J_per_mol_K": 195, "ωB97M-V_Gibbs_energy_at_1_bar_kJ_per_mol": {"298 K": 547, "500 K": 506, "700 K": 464}, "D3(BJ)_dispersion's_part_of_PBE0's_value_kJ_per_mol": 18.8}, "the_broken_bond_in_PBE0-D3(BJ)": {"ligand": "OSiMe3", "distances_Å": {"Si–O": 1.612}, "bond_order": 0.79, "relaxed_force_constant_N_per_m": 525, "ligand's_intrinsic_charge_e": -0.45, "ligand's_Bader_charge_e": -0.81, "electronic_energy_to_part_the_unrelaxed_fragments_kJ_per_mol": 592, "their_relaxation_afterwards_kJ_per_mol": {"the rest": -5, "the ligand": -3}}, "ceilings_on_the_rate": {"method": "A rough ceiling, as no path was searched: the equilibrium constant, times the rate at which the two products would rejoin if every collision of hard spheres 5 Å across did so, and at most kT/h. A barrier to rejoining, a change of spin or the need to line up makes the real rate lower, perhaps by powers of ten. It's the forward rate alone, in the high-pressure limit, so a small molecule at a reactor's pressure can be far slower, and a surface far faster. The rates aren't checked against measurements, and an error of 10 kJ/mol changes one 8-fold at 300 °C. The methods share their entropies, whose error can be tenfold too, and isn't in the spread.", "200 °C": {"log10_of_the_rate_per_s": {"ωB97M-V": -46.7, "PBE0-D3(BJ)": -43.2, "r²SCAN-D4": -42.3, "ωB97M(2)": -46.4, "CCSD(T)": -47.1}, "spread_across_methods_in_powers_of_ten": 4.8, "in_ωB97M-V": {"set_by": "the products' parting", "ΔH_kJ_per_mol": 604, "log10_of_the_prefactor_of_exp(−ΔH/RT)_per_s": 20.0}}, "300 °C": {"log10_of_the_rate_per_s": {"ωB97M-V": -35.0, "PBE0-D3(BJ)": -32.1, "r²SCAN-D4": -31.4, "ωB97M(2)": -34.8, "CCSD(T)": -35.4}, "spread_across_methods_in_powers_of_ten": 4.0, "in_ωB97M-V": {"set_by": "the products' parting", "ΔH_kJ_per_mol": 603, "log10_of_the_prefactor_of_exp(−ΔH/RT)_per_s": 20.0}}, "400 °C": {"log10_of_the_rate_per_s": {"ωB97M-V": -26.8, "PBE0-D3(BJ)": -24.3, "r²SCAN-D4": -23.7, "ωB97M(2)": -26.6, "CCSD(T)": -27.1}, "spread_across_methods_in_powers_of_ten": 3.4, "in_ωB97M-V": {"set_by": "the products' parting", "ΔH_kJ_per_mol": 602, "log10_of_the_prefactor_of_exp(−ΔH/RT)_per_s": 19.9}}}, "species": [{"species": "Si(OMe)3(OSiMe3)", "name": "trimethoxy(trimethylsiloxy)silane", "formula": "C6H18O4Si2", "spin": "singlet", "starts_relaxed": {"by the learned potential": 40, "by DFT, until clearly higher": 2}, "in_PBE0-D3(BJ)": {"bonds_to_the_centre": [{"ligand": "OMe", "count": 3, "distances_Å": {"Si–O": 1.628}, "bond_order": 0.76, "relaxed_force_constant_N_per_m": 488, "ligand's_intrinsic_charge_e": -0.46}, {"ligand": "OSiMe3", "count": 1, "distances_Å": {"Si–O": 1.612}, "bond_order": 0.79, "relaxed_force_constant_N_per_m": 525, "ligand's_intrinsic_charge_e": -0.45}], "angles_degrees": {"O–Si–O": [106, 107, 108, 110, 113, 114]}, "centre's_charge_e": {"intrinsic": 1.82, "Bader": 3.28}, "dipole_moment_D": 0.68, "highest_filled_level_eV": -7.96, "orbital_gap_eV": 7.71, "zero_point_energy_kJ_per_mol": 644.0, "entropy_at_298_K_J_per_mol_K": 600, "strongest_harmonic_infrared_bands_[cm⁻¹,km/mol]": [[872, 196], [1084, 686], [1150, 553], [1219, 290], [3025, 183]], "atoms_Å": "Si 0.000 0.000 0.000; C 1.303 -0.144 -2.331; O 1.339 -0.010 -0.926; H 0.794 0.706 -2.793; H 0.791 -1.064 -2.630; H 2.330 -0.182 -2.694; C -0.365 -2.594 0.524; O -0.825 -1.405 -0.075; H 0.584 -2.922 0.086; H -0.225 -2.468 1.601; H -1.110 -3.372 0.356; C -2.306 1.360 -0.111; O -0.992 1.147 -0.575; H -2.307 1.692 0.932; H -2.761 2.138 -0.724; H -2.906 0.450 -0.191; C 3.095 -0.685 2.163; Si 1.853 0.695 2.336; C 2.521 2.277 1.614; C 1.352 0.925 4.115; O 0.478 0.265 1.517; H 4.022 -0.454 2.693; H 3.336 -0.845 1.110; H 2.702 -1.621 2.568; H 2.770 2.137 0.560; H 1.785 3.081 1.684; H 3.424 2.600 2.138; H 0.927 0.005 4.523; H 0.602 1.713 4.209; H 2.210 1.202 4.731"}}, {"species": "Si(OMe)3", "name": "trimethoxosilicon", "formula": "C3H9O3Si", "spin": "doublet", "⟨S²⟩_in_ωB97M-V": 0.751, "starts_relaxed": {"by the learned potential": 32, "by DFT, until clearly higher": 2}, "in_PBE0-D3(BJ)": {"bonds_to_the_centre": [{"ligand": "OMe", "count": 3, "distances_Å": {"Si–O": 1.635}, "bond_order": 0.82, "relaxed_force_constant_N_per_m": 456, "ligand's_intrinsic_charge_e": -0.45}], "angles_degrees": {"O–Si–O": [108]}, "centre's_charge_e": {"intrinsic": 1.34, "Bader": 2.45}, "centre's_intrinsic_spin_population": 0.73, "dipole_moment_D": 0.55, "highest_filled_level_eV": -5.62, "orbital_gap_eV": 3.81, "zero_point_energy_kJ_per_mol": 335.6, "entropy_at_298_K_J_per_mol_K": 427, "strongest_harmonic_infrared_bands_[cm⁻¹,km/mol]": [[823, 181], [1141, 726], [1209, 246], [3029, 204], [3098, 80]], "atoms_Å": "Si 0.000 0.000 0.000; C 1.445 -1.307 1.879; O 1.193 -0.985 0.527; H 1.682 -0.411 2.458; H 2.299 -1.983 1.908; H 0.588 -1.808 2.337; C 0.248 -0.805 -2.572; O 0.193 0.224 -1.608; H 0.373 -0.341 -3.551; H 1.093 -1.473 -2.386; H -0.674 -1.394 -2.581; C -0.594 2.602 0.453; O 0.165 1.447 0.743; H -0.453 2.915 -0.584; H -1.661 2.433 0.629; H -0.255 3.400 1.113"}}, {"species": "OSiMe3", "name": "trimethylsiloxyl radical", "formula": "C3H9OSi", "smiles": "C[Si](C)(C)[O]", "spin": "doublet", "⟨S²⟩_in_ωB97M-V": 0.754}], "run_times": ["search over shapes, conformers and spins, with the learned potential OrbMol-v2, 3 runs (14 to 30 atoms): 21 to 198 s each on 4 vCPUs (AMD EPYC).", "PBE0-D3(BJ) relaxations and vibrations, in the DFT code (30 atoms): 171 s on 16 vCPUs (AMD EPYC).", "single points in four functionals, with PBE0's charges and bond orders, in the DFT code (30 atoms): 143 s on 16 vCPUs (AMD EPYC).", "PBE0-D3(BJ) relaxations and vibrations, in the DFT code (16 atoms): 60 s on 8 vCPUs (AMD EPYC).", "single points in four functionals, with PBE0's charges and bond orders, in the DFT code (16 atoms): 38 s on 8 vCPUs (AMD EPYC).", "PBE0-D3(BJ) relaxations and vibrations, in the DFT code (14 atoms): 65 s on 4 vCPUs (AMD EPYC).", "single points in four functionals, with PBE0's charges and bond orders, in the DFT code (14 atoms): 90 s on 4 vCPUs (AMD EPYC).", "CCSD(T) in a triple-zeta basis, and MP2 in a quadruple-zeta one, in the DFT code (30 atoms): 60 s on one H200.", "CCSD(T) in a triple-zeta basis, and MP2 in a quadruple-zeta one, in the DFT code, 2 runs (14 to 16 atoms): 172 to 532 s each on 16 vCPUs (AMD EPYC).", "PBE0-D3(BJ) single points of the two unrelaxed fragments, in the DFT code (14 atoms): 12 s on 8 vCPUs (AMD EPYC)."]}